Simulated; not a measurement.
{"formula": "Pd3Si", "space_group": "Pnma", "property": "relaxed structure and ground state", "method": {"name": "LAK", "program": "VASP 6.6.1", "in_general": "The crystal is relaxed with density functional theory in VASP, a plane-wave PAW code, using LAK, a meta-GGA functional, with spin. DFT starts from a learned potential's guess (PET-MAD or PET-OMat) where that lies near the starting structure, and from the starting structure too where the guess goes far. A few collinear magnetic orders are tried wherever a moment survives, and the relaxation keeps the starting symmetry unless such an order lowers it. All this is at 0 K, for perfectly ordered crystals, without zero-point energy, spin–orbit coupling, a Hubbard U or long-range dispersion forces. VASP gives the energies, forces and stresses, and our own optimiser moves the atoms and the cell, with the stress corrected for the finite cutoff."}, "values": {"volume_Å3_per_atom": 15.42, "density_g_per_cm3": 9.35, "formation_energy_eV_per_atom": -0.528, "band_gap_eV": 0.0, "magnetic_order": "none"}, "structure": {"cell": {"a": 6.044, "b": 7.69, "c": 5.31}, "sites": [["Pd", "4c", 0.0131, 0.25, 0.1097], ["Pd", "8d", 0.1745, 0.0575, 0.6693], ["Si", "4c", 0.3874, 0.25, 0.9607]], "relaxed_in": "LAK", "starting_structure": "a calculated one from the Materials Project", "before_relaxation": {"space_group": "Pnma", "cell": {"a": 5.823, "b": 7.556, "c": 5.292}, "sites": [["Pd", "4c", 0.0054, 0.25, 0.0965], ["Pd", "8d", 0.1783, 0.0521, 0.6769], ["Si", "4c", 0.394, 0.25, 0.9701]]}}, "notes_on_the_results": {"notes": ["Relaxed Pd₃Si: space group Pnma, 16 atoms in the primitive cell, 15.42 Å³ per atom, 9.35 g/cm³", "Neighbours: Pd1 has 2 Si at 2.40 Å (128° apart) and 8 Pd (2 at 2.87, 4 at 2.93 and 2 at 3.04 Å). Pd2 has 3 Si (1 at 2.38, 1 at 2.50 and 1 at 2.64 Å) and 8 Pd at 2.87 to 3.04 Å. Si has 8 Pd at 2.38 to 2.64 Å. The shortest Si–Si distance is 3.76 Å.", "DFT ends in this structure both from the starting structure and from a learned potential's guess.", "Formation energy: −0.528 eV per atom, from fcc Pd (space group Fm-3m, ferromagnetic in LAK, unlike the real metal) and Si (space group Fd-3m).", "Magnetism: no moments. No lower state came from starting with parallel spins.", "Band gap (LAK): none, so it is a metal. Its electrons could fill whole bands, but these overlap the next by at least 0.73 eV. The density of states at the Fermi level, averaged over about 0.1 eV, is 0.25 per eV per atom."]}, "run_times": {"this_calculation": ["VASP, LAK single point, 3 runs (16 atoms, light settings): from 6.0 min (96 k-points) to 6.6 min (24 k-points, spin-polarised) on 4 vCPUs (AMD EPYC), summing to 19 min.", "VASP, LAK single point, 2 runs (16 atoms): 7.1 min (96 k-points, spin-polarised, light settings) and 7.4 min (200 k-points) on 16 vCPUs.", "The learned potential PET-OMat, finite-difference Hessian to precondition DFT's relaxation, 3 runs (16 atoms): 12 to 14 s each on 4 vCPUs (AMD EPYC), summing to 39 s.", "VASP, LAK relaxation, 3 runs (16 atoms): from 8.6 min (90 k-points, 3 steps) to 24 min (80 k-points, 8 steps) on 16 vCPUs, summing to 42 min.", "VASP, LAK single point with band energies (16 atoms, 180 k-points, bands at 439 k-points): 60 min on 16 vCPUs (Intel Xeon).", "Together these used 32 vCPU-hours."]}}